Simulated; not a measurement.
{"series": "Scattering at CuAl2(100), ending in Al that lies 1.09 Å above the next layer, of Al, with about 8 annealed adsorbed atoms on each nm²", "what_changes": "the element", "about": "These values are gathered from the members' own records, and the series may have further members that aren't given here. A pair of members is compared in the methods that have both. The methods disagree on it if two put it in opposite orders, each by more than any stated margin, and it's otherwise too close to tell if one is within that margin. Signs are counted likewise. A percentage is null where the mean size is within the margin. Agreement between methods doesn't show that they're right.", "quantities": [{"quantity": "drift_lost", "methods_and_checks": ["Plane-wave PAW DFT in the DFT code gave the probabilities with which the face reflects each Bloch state at the Fermi level of a half-infinite crystal into each other one. Boltzmann's equation then gave what that costs a current along the face, with the crystal's own band velocities and one mean free path for all states. Nothing is fitted. Structures were relaxed in r²SCAN (with rVV10 under a sheet), in cells about 1 nm wide, but for steps and ordered layers. A learned potential first relaxed any defects and roughness, and annealed or melted any cover that was laid at random, which may have ordered. All methods share those structures. Faces and their endings were chosen by their geometry, and not by their energies. drift_lost is 0 for a face that keeps every electron's velocity along it, and 1 for a diffuse one, and it passes 1 where electrons are turned back. One minus it is the specularity that gives a thick film the same resistivity under Fuchs' boundary condition on this crystal's own Fermi surface. That isn't the one that the free-electron formula would fit, nor the share that keeps its wavevector. The added resistivity times the thickness is for one such face on a film that is much thicker than the mean free path, and doesn't depend on that path. Both are means over the current's directions in the face, unless one is named. A point defect's cross-section is the rise in drift_lost over the flat bare face's, times the area for each defect. The atoms are frozen. Left out are roughness on scales beyond the cell, any conduction by surface states or by a covering layer itself, collisions while an electron lingers at the face, and a thin film's own quantised bands. This method missed its lab check. The main method differed from 14 measured rises in resistivity of thin single-crystal films, of 6 elemental metals, by a factor of 1.8 on average (all too low), with a guessed roughness or cover and the other face diffuse. In the one magnet it was over fourfold too low. It differed from 12 measured effects of covering or roughening a face by a factor of 2.0 on average, and on differences between one metal's covers did hardly better than predicting none. Nearly all of those measurements are from one laboratory. No compound has a firm check. Earlier calculations of scattering at faces missed too. For adsorbates in eight small cells, a cutoff of 570 eV, a thicker slab and a denser self-consistent mesh each moved drift_lost by at most 1.5%, four times the summed k-points by at most 3% (but one bare face's by 7%), and a deeper and finer relaxation by at most 6%. Cells 1.5 times as wide moved it by at most 3% for four rough faces and by +13% for an oxidised one, and raised four lone adsorbates' cross-sections by 0 to 23%. A smearing of 0.2 eV can itself change a face's reflections. Quantum wave packets, in tight-binding models fitted to DFT, were run on wide unrelaxed films 4 to 10 nm thick, with a lifetime of 15 fs. Their rise over the bulk's resistivity was the following multiple of this model's for the same finite film: 1.07 to 1.4 for rough Cu(111) and Cu(100), 1.4 to 1.6 for rough Rh(111), 1.6 to 2.4 for rough Mo(100), 0.8 to 0.9 for flat Cu(111), 1.2 to 1.3 for flat Rh(111), and 1.6 to 1.9 for flat Mo(100). On flat Cu(100) they gave a rise of 2 to 4%, where this model gives under 0.5%."], "members": [{"member": "flat and bare", "note": "In this cell the flat bare face is reconstructed, with its outermost atoms 0.49 Å rms off the crystal's period. It may differ in another cell or when warm.", "r²SCAN": 0.468, "PBEsol": 0.465, "LAK": 0.481}, {"member": "about 8 O atoms on each nm², laid at random and annealed", "note": "In this cell the flat bare face is reconstructed, with its outermost atoms 0.49 Å rms off the crystal's period. It may differ in another cell or when warm.", "r²SCAN": 0.807, "PBEsol": 0.822, "LAK": 0.806}], "agreement": {"margin": 0.02, "all methods": {"on_each_member's_sign": {"agree": 2, "disagree": 0}, "on_each_pair's_order": {"agree": 1, "disagree": 0}}, "PBEsol against r²SCAN": {"on_each_member's_sign": {"agree": 2, "disagree": 0}, "on_each_pair's_order": {"agree": 1, "disagree": 0}, "mean_difference": 0.006, "mean_absolute_difference_as_percent_of_the_mean_size": 1.4, "mean_absolute_difference_in_changes_between_members_as_percent_of_their_mean_size": 5.3}, "LAK against r²SCAN": {"on_each_member's_sign": {"agree": 2, "disagree": 0}, "on_each_pair's_order": {"agree": 1, "disagree": 0}, "mean_difference": 0.006, "mean_absolute_difference_as_percent_of_the_mean_size": 1.1, "mean_absolute_difference_in_changes_between_members_as_percent_of_their_mean_size": 4.1}}}]}